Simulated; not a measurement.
{"material": "amorphous As₄₃Ga₂₁S₂₇Se₉", "family": "infrared chalcogenide glasses", "design": {"base": "As", "second": "S", "second_percent": 27, "third": "Ga", "third_percent": 21, "fourth": "Se", "fourth_percent": 9}, "nominal_atomic_percent": {"As": 43.0, "Ga": 21.0, "S": 27.0, "Se": 9.0}, "method": "One cell of this glass, which learned potentials quenched from the melt and DFT then relaxed. One cell's values scatter about the glass's. The melts were cooled under a load, which was chosen to bring six trial glasses near their measured densities. So fast a quench leaves more disorder than a real glass has, and the composition may really crystallise or unmix. VASP then calculated the cells in r²SCAN+rVV10 at one k-point, without spin. A cell counts as relaxed if no force is over 0.15 eV/Å. A learned potential proposes how the ions follow a strain or a field, and directions in which it slides are pinned. That can leave one cell's modulus a fifth too high. The moduli are Voigt's averages, an upper bound. Neighbours are counted within 0.4 Å of the sum of their covalent radii but not across four-membered rings, and their means are over the atoms. The mean bond length averages each kind of bond's median. The formation energy is from the elements' crystals and molecules, whose runs had their own cutoff and k-meshes, with no correction. The electrons' responses are plain r²SCAN's. The spectrum is of independent electrons on a finer mesh, with the empty bands raised by HSE06's shift. Tauc's line is fitted where α is 100,000 to 400,000 per cm. The index is at 1550 nm, from that spectrum alone. The index leaves out the defects' absorption, below the Tauc gap or under 0.25 eV in r²SCAN. A nearly gapless cell's index can be a fifth from the others'.", "check_against_measurements": {"summary": "Against measurements on chalcogenide films and glasses, this method's mean error, and its root-mean-square error in a change, were: density 3% low and 4% (32 cases, and 1 with no value); Young's modulus 14% low and 20% (32 cases); index 7% high and 11% (18 cases); dielectric constant κ 4% high and 24% (8 cases, and 2 with no value); Tauc gap 22% low and 29% (27 cases). Over amorphous materials of all sorts, they were 1% high and 2% for 50 bond lengths, and 1% high and 13% for 53 coordination numbers. Between like materials the Tauc gap did no better than predicting no change. There were too few cases to judge dielectric constant κ. No formation energy or thermal conductivity was compared.", "properties": {"density": {"bar": "met", "least_change_taken_as_resolved": "10%"}, "Young's modulus": {"bar": "missed, with an error in a change of 20%, against a bar of 13% and 44% for predicting no change", "least_change_taken_as_resolved": "22%"}, "refractive index": {"bar": "missed, with an error in a change of 11%, against a bar of 3.5% and 22% for predicting no change", "least_change_taken_as_resolved": "13%"}, "mean bond length": {"bar": "missed, with an error in a change of 2.7% among films, against a bar of 2% and 22% for predicting no change", "least_change_taken_as_resolved": "4%"}, "mean coordination number": {"bar": "missed, with an error in a change of 13% (15% among films), against a bar of 10% and 69% for predicting no change", "least_change_taken_as_resolved": "17%"}}, "failed": {"Tauc gap, between like materials": "an error in a change of 29%, against a bar of 9% and 24% for predicting no change"}}, "atoms_in_the_cell": {"As": 43, "Ga": 21, "S": 27, "Se": 9}, "density_g_per_cm3": 4.245, "youngs_modulus_gpa": 35.044, "mean_coordination": 3.02, "mean_bond_length_angstrom": 2.396, "formation_energy_ev_per_atom": -0.276, "bulk_modulus_gpa": 26.944, "shear_modulus_gpa": 13.655, "failures": [], "structure_from_the_learned_potential": {"cubic_cell_side_angstrom": 13.46, "positions_angstrom": {"As": [[13.135, 3.404, 9.896], [11.51, 4.32, 3.556], [2.936, 5.691, 7.363], [4.28, 5.935, 2.523], [10.208, 0.334, 3.841], [13.39, 5.53, 4.614], [2.606, 8.88, 9.122], [2.86, 2.892, 0.635], [12.938, 3.554, 1.652], [1.044, 0.716, 3.201], [5.648, 7.234, 5.427], [3.658, 7.127, 0.483], [12.755, 7.995, 7.612], [13.366, 0.881, 5.398], [12.613, 7.778, 3.729], [9.879, 6.725, 5.619], [6.509, 6.702, 3.231], [6.869, 12.162, 7.606], [3.599, 1.969, 5.425], [2.012, 5.746, 11.156], [2.865, 13.198, 4.602], [3.438, 3.611, 8.676], [11.387, 8.68, 5.707], [11.778, 8.451, 12.395], [8.127, 2.649, 3.653], [2.054, 3.331, 10.661], [5.17, 6.126, 12.239], [6.335, 3.846, 7.131], [5.52, 1.51, 6.847], [13.03, 5.599, 7.051], [13.064, 5.818, 10.616], [9.94, 3.163, 6.885], [2.119, 5.242, 0.088], [1.426, 9.071, 6.872], [11.358, 2.31, 4.96], [11.93, 6.022, 12.783], [0.068, 5.909, 1.175], [10.633, 5.458, 7.574], [4.704, 5.012, 5.7], [8.178, 4.252, 5.506], [1.664, 3.094, 2.756], [11.948, 12.365, 4.924], [1.912, 2.192, 7.316]], "Ga": [[11.698, 12.505, 0.519], [11.104, 0.537, 10.557], [7.11, 0.977, 5.096], [6.316, 11.113, 5.48], [10.631, 8.881, 1.066], [8.182, 10.381, 8.634], [8.711, 5.543, 11.977], [5.587, 0.403, 12.924], [7.014, 3.669, 0.642], [0.384, 10.532, 1.584], [8.505, 12.615, 11.905], [3.432, 9.556, 3.66], [4.569, 12.634, 2.819], [10.721, 12.386, 7.078], [1.246, 10.862, 12.092], [0.582, 12.422, 8.621], [7.797, 8.897, 12.137], [4.28, 11.468, 10.77], [7.837, 7.879, 6.292], [6.823, 9.073, 2.763], [8.088, 2.703, 11.311]], "S": [[7.408, 8.325, 8.414], [4.221, 10.333, 5.622], [11.558, 10.76, 2.04], [8.779, 0.798, 10.254], [3.955, 10.626, 8.749], [3.402, 10.559, 12.54], [0.537, 8.978, 13.357], [4.929, 10.287, 2.088], [8.254, 4.531, 10.049], [5.133, 0.001, 10.75], [7.985, 9.713, 4.697], [0.252, 10.789, 10.13], [1.473, 10.691, 3.477], [9.484, 7.589, 11.371], [12.056, 0.331, 8.47], [2.283, 0.471, 8.719], [0.629, 11.164, 6.71], [7.571, 13.262, 0.326], [6.166, 3.121, 2.635], [4.142, 7.244, 8.424], [10.786, 12.085, 11.917], [6.686, 12.655, 3.733], [10.694, 7.242, 2.625], [3.935, 0.327, 0.999], [7.514, 10.823, 10.9], [8.572, 13.417, 6.771], [7.003, 5.977, 0.133]], "Se": [[12.297, 2.183, 11.78], [5.662, 8.24, 11.362], [9.319, 3.499, 13.349], [10.949, 0.98, 1.676], [5.807, 2.774, 12.224], [10.52, 10.507, 8.446], [2.683, 7.276, 3.686], [0.624, 12.616, 0.218], [8.346, 9.714, 0.895]]}}, "structure_relaxed_by_dft": {"cubic_cell_side_angstrom": 13.48, "positions_angstrom": {"As": [[13.154, 3.326, 9.931], [11.468, 4.304, 3.522], [2.87, 5.776, 7.353], [4.407, 5.874, 2.414], [10.229, 0.387, 3.85], [13.354, 5.48, 4.632], [2.584, 8.934, 9.126], [2.836, 2.941, 0.627], [12.945, 3.5, 1.681], [1.063, 0.618, 3.309], [5.856, 7.329, 5.407], [3.728, 7.132, 0.419], [12.763, 7.988, 7.654], [13.341, 0.894, 5.493], [12.658, 7.757, 3.738], [9.931, 6.751, 5.668], [6.572, 6.83, 3.145], [6.708, 12.221, 7.629], [3.574, 2.072, 5.439], [2.021, 5.756, 11.177], [2.923, 13.248, 4.724], [3.454, 3.689, 8.636], [11.463, 8.711, 5.716], [11.857, 8.475, 12.408], [8.138, 2.591, 3.671], [2.071, 3.327, 10.656], [5.176, 6.108, 12.145], [6.311, 4.119, 7.067], [5.513, 1.739, 6.891], [13.008, 5.574, 7.098], [13.113, 5.737, 10.616], [9.886, 3.2, 6.896], [2.102, 5.301, 0.089], [1.408, 9.067, 6.886], [11.366, 2.348, 4.981], [11.946, 6.025, 12.759], [0.01, 5.899, 1.185], [10.617, 5.488, 7.667], [4.565, 5.172, 5.589], [8.2, 4.322, 5.407], [1.657, 3.006, 2.747], [11.935, 12.377, 4.979], [1.897, 2.246, 7.338]], "Ga": [[11.739, 12.491, 0.556], [11.111, 0.493, 10.636], [7.071, 0.995, 5.173], [6.437, 11.017, 5.537], [10.711, 8.871, 1.065], [8.054, 10.486, 8.722], [8.751, 5.56, 11.981], [5.584, 0.403, 12.942], [7.021, 3.672, 0.634], [0.456, 10.535, 1.62], [8.511, 12.64, 11.976], [3.434, 9.353, 3.483], [4.52, 12.692, 2.863], [10.644, 12.422, 7.115], [1.277, 10.891, 12.116], [0.517, 12.478, 8.664], [7.828, 8.901, 12.14], [4.292, 11.536, 10.677], [8.09, 8.116, 6.366], [6.928, 9.191, 2.694], [8.079, 2.705, 11.349]], "S": [[7.267, 8.417, 8.386], [4.64, 9.34, 5.549], [11.648, 10.748, 2.09], [8.791, 0.782, 10.315], [3.938, 10.686, 8.647], [3.452, 10.623, 12.48], [0.612, 8.978, 13.406], [4.968, 10.335, 2.107], [8.24, 4.525, 10.065], [5.153, 0.056, 10.744], [8.178, 9.805, 4.643], [0.214, 10.835, 10.177], [1.573, 10.631, 3.555], [9.529, 7.621, 11.35], [11.992, 0.331, 8.517], [2.218, 0.536, 8.773], [0.591, 11.182, 6.76], [7.569, 13.323, 0.367], [6.194, 3.015, 2.613], [4.104, 7.245, 8.503], [10.777, 12.046, 11.982], [6.612, 12.65, 3.82], [10.699, 7.255, 2.662], [3.934, 0.327, 1.016], [7.435, 10.871, 10.978], [8.487, 13.47, 6.853], [6.981, 5.993, 0.078]], "Se": [[12.344, 2.122, 11.847], [5.67, 8.294, 11.404], [9.329, 3.512, 13.373], [10.977, 0.993, 1.667], [5.786, 2.789, 12.251], [10.388, 10.5, 8.428], [2.64, 7.111, 3.494], [0.645, 12.639, 0.263], [8.443, 9.79, 0.851]]}}, "run_times": ["melt and quench on a learned NEP in LAMMPS, and an anneal on PET-MAD-S 1.6, 6 runs (100 atoms): 1,408 to 1,564 s each on 4 vCPUs (AMD EPYC).", "r²SCAN+rVV10 relaxation in VASP, 6 runs (100 atoms): 268 to 930 s each on 16 vCPUs (AMD EPYC, Intel Xeon).", "r²SCAN response to a field in VASP, 3 runs (100 atoms): 1,107 to 4,191 s each on 16 vCPUs (AMD EPYC, Intel Xeon).", "r²SCAN+rVV10 force constants in VASP, 3 runs (100 atoms): 432 to 1,183 s each on 16 vCPUs (AMD EPYC, Intel Xeon).", "r²SCAN+rVV10 elastic constants in VASP, 6 runs (100 atoms): 862 to 1,085 s each on 16 vCPUs (AMD EPYC).", "HSE06 levels in VASP, 4 runs (100 atoms): 109 to 199 s each on 16 vCPUs (AMD EPYC, Intel Xeon).", "r²SCAN optical spectrum in VASP, 4 runs (100 atoms): 579 to 621 s each on 16 vCPUs (AMD EPYC, Intel Xeon).", "r²SCAN response to a field in VASP, with no result: 136 s on 16 vCPUs (AMD EPYC)."]}